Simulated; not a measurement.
{"formula": "Cu6MgO8", "space_group": "Fm-3m", "property": "Raman spectrum", "method": {"name": "harmonic modes at Γ, from force constants by displacements in r²SCAN", "program": "The DFT code, with our own scripts for the modes and their symmetries", "known_error": "In our tests on 8 metals, half of 23 measured Raman lines were met within 2.1%, but three were 13 to 15% off."}, "notes": ["Only a few kinds of bond are examined in naming a mode's motion, so it may also stretch others.", "The lines' areas aren't calculated.", "The magnetic order has less symmetry than the atoms, and the modes are averaged over its domains, so any splitting that it causes is left out.", "Scattering by magnons is left out.", "The k-points can move a metal's low modes far: in our tests a denser mesh raised one by half in one metal, and made a large imaginary one real in another.", "The remaining notes are on the crystal's structure and ground state.", "Without a U, r²SCAN can turn an insulating oxide or halide with moments into a metal.", "r²SCAN can give a metal moments that are too large, or that the real one lacks, and can choose the wrong order."], "caution": "Some of these results are doubtful; see the notes after them.", "values": {"lines_allowed_by_symmetry": 4, "strongest_line_cm-1": null, "strongest_line_percent_of_area": null, "strongest_line_efficiency_1e-9_per_cm_per_sr": null, "total_efficiency_1e-9_per_cm_per_sr": null, "lines": [{"frequency_cm-1": 313, "symmetry": "T2g", "kinetic_energy_and_motion": "O 100%"}, {"frequency_cm-1": 470, "symmetry": "T2g", "kinetic_energy_and_motion": "O 100%; stretches Cu–O"}, {"frequency_cm-1": 506, "symmetry": "Eg", "kinetic_energy_and_motion": "O 100%; stretches Cu–O"}, {"frequency_cm-1": 526, "symmetry": "A1g", "kinetic_energy_and_motion": "O 100%"}], "optical_modes_by_where_symmetry_allows_them": {"Raman": "A1g + Eg + 2T2g", "infrared": "5T1u", "neither Raman nor infrared": "2A2u + 2Eu + T1g + 3T2u"}}, "structure": {"cell": {"a": 9}, "sites": [["Cu", "24d", 0, 0.25, 0.25], ["Mg", "4a", 0, 0, 0], ["O", "32f", 0.1411, 0.1411, 0.1411]], "relaxed_in": "r²SCAN", "starting_structure": "a calculated one, made by putting other elements into a structure from the Materials Project or the Crystallography Open Database and relaxing it with the learned potential PET-OMat"}, "ground_state": {"method": "r²SCAN", "program": "dft", "energy_above_hull_meV_per_atom": 16, "magnetic_order": "ferrimagnetic", "kind_of_order_is_decided_in_this_method": false}, "notes_on_the_results": {"notes": ["In r²SCAN the crystal has no gap, so any laser would be in resonance.", "A separate calculation of its harmonic spectrum, by frozen waves, found no imaginary mode at its own wavevectors.", "The remaining notes are on the crystal's structure and ground state.", "The magnetic order is undecided, since the lowest states are too close to rank with confidence.", "In its magnetic order, a distortion strains the crystal by up to 0.7% and shifts atoms by up to 0.03 Å, which is averaged out in the structure that is given."]}, "run_times": {"this_property": ["r²SCAN finite-difference Γ-point phonons with their ground state (15 atoms, 8×8×8 k-mesh, spin-polarised): 24 min on 16 vCPUs (Intel Xeon)."]}}